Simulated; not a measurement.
{"formula": "GeO2", "space_group": "P4_12_12", "property": "point defect", "of": {"defect": "interstitial Li"}, "method": {"name": "HSE06 supercell at one k-point, with the atoms held where r²SCAN left them after a search in PBEsol, and corrected for its size", "program": "VASP 6.6.1, with our DFT code for the band gap and the permittivities, and pydefect 0.10.1 for the correction"}, "notes": ["Charges from +1 to −1 were calculated, in a supercell of 48 atoms whose images lie 10.0 Å apart. There, at one mean-value k-point, away from Γ, VASP relaxed eight defect structures with PBEsol, and then, with r²SCAN, the best at each charge that the defect held. A relaxation stops, often at its first step in the second functional, once it is predicted to gain under 4 meV more in the first or 8 meV in the second, and that gain is counted. One that runs out of steps may have up to 50 meV left. The size correction (after Kumagai and Oba) uses a static permittivity of 4.7 to 5.7 by axis.", "Only its likeliest places were calculated, so a lower one may have been missed. Only the nearest neighbours are listed, so longer bonds may be left out.", "The remaining notes are on the crystal's structure and ground state.", "The gap in r²SCAN is typically 20 to 30% too narrow, by our tests."], "caution": "Some of these results are doubtful; see the notes after them.", "structure": {"cell": {"a": 4.98, "c": 7.11}, "sites": [["Ge", "4a", 0.1742, 0.1742, 0], ["O", "8b", 0.1671, 0.7742, 0.4573]], "relaxed_in": "r²SCAN", "starting_structure": "a calculated one from the Materials Project"}, "values": {"host_band_gap_eV": 5.45, "stable_charges": [1, 0], "further_charges_may_be_stable": true, "transition_levels": [{"charges": "+1/0", "above_valence_band_eV": null, "below_conduction_band_eV": null}]}, "ground_state": {"method": "r²SCAN", "program": "our DFT code", "energy_above_hull_meV_per_atom": 72, "magnetic_order": "none"}, "notes_on_the_results": {"notes": ["VASP then ran HSE06 on two of the defect's structures and on the perfect cell, with the atoms held. Those are the states that were stable in r²SCAN or might become so, and the hybrid hasn't tested any other charge. The valence-band top is the perfect cell's highest level, moved by r²SCAN's step from its k-point to the true top, and the gap of 5.4 eV is HSE06's by our DFT code.", "As the Fermi level rises through the gap, the defect's charge goes from +1 to 0. (+1/0) isn't settled: at a charge of 0, the study in r²SCAN, with self-interaction taken out, traps its electron, and the hybrid binds it less than that study does, and by under 0.6 eV if at all, on a structure from that study. It isn't known whether the defect can turn negative.", "Counting from the valence-band top, the study from r²SCAN's energies, in the same gap, has (+1/0) at 4.80 eV. That study's energy at a charge of 0 isn't plain r²SCAN's, whose self-interaction tends to spread a carrier. The trapped electron's energy is taken from its orbital, as calculated in the same structure without that carrier. Not all of that study's levels are settled.", "At a charge of +1, it has 5 O at 2.02 to 2.37 Å.", "With self-interaction taken out, the study in r²SCAN traps an electron 0.64 eV from the conduction-band bottom, at a charge of 0. Methods can differ by half an eV or more on such a carrier, even on one structure.", "These further numbers aren't settled. A state at a charge of 0 isn't counted, since a carrier is bound less than in r²SCAN with its self-interaction taken out. If it is counted, then by HSE06's own states, at +1 and 0, (+1/0) lies 0.07 eV inside the conduction band.", "No starting structure put a second electron into the first one's distortion, so a state with two may lie lower than any here, which would deepen its level or add one.", "HSE06 often makes so wide a gap too narrow, by a few tenths of an eV or, in the widest, by over 2 eV, so levels may lie further from one edge or both than is given, and one just inside the true gap may be missed.", "The remaining notes are on the crystal's structure and ground state.", "The crystal lies 72 meV per atom above another structure of this formula, one from the Materials Project in space group P4_2/mnm."], "on_the_method": {"known_error": "This sort of defect wasn't checked systematically, but donors' levels deeper than 0.1 eV were 0.3 eV from measured ones on average, and anion vacancies' 0.5 eV."}}, "run_times": {"this_property": ["Our DFT code, r²SCAN single point (12 atoms, 64 k-points): 4 s on 4 vCPUs (AMD EPYC 9R45).", "Our DFT code, HSE06 single point (12 atoms, 32 k-points): 11 s on 16 vCPUs (AMD EPYC).", "Our DFT code, r²SCAN single point with band energies (12 atoms, 108 k-points, bands at 4 k-points): 6 s on 4 vCPUs (Intel Xeon 6975P-C).", "Our DFT code, r²SCAN DFPT Γ-point phonons, permittivity and Born charges with their ground state (12 atoms, 64 k-points, further k-points of its own for the field's response): 24 s on 16 vCPUs (AMD EPYC).", "pydefect, finite-size charge corrections, 14 runs: 2 to 3 s each on 4 vCPUs (AMD EPYC), summing to 39 s.", "Its runs, timed or not, include those on the perfect crystal, and the semilocal search for the defect's structures."]}}